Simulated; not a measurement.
{"formula": "MnCoSb", "space_group": "Fm-3m", "property": "Mössbauer parameters", "of": {"nucleus": "121Sb"}, "method": {"name": "r²SCAN", "program": "dft", "known_error": "In our tests its isomer shifts missed 16 measured ones by 0.5 mm/s on average, and its quadrupole couplings missed 83 measured ones of various elements, three of them Sb's, by 10% in the median."}, "notes": ["The parameters are for atoms at rest. The coupling is eQVzz, for a tabulated quadrupole moment Q of −543 mb (Stone, IAEA, INDC(NDS)-0833, 2021). A site's number counts its element's sites in the structure's order.", "The hyperfine field rests on the calculated magnetic order, leaves out its orbital and dipolar parts, and isn't given as a value. At Sb in Pd₂MnSb it was 15% too large (Phys. Rev. C 13, OSTI 7362589).", "The isomer shift is against InSb, from the density at the nucleus by a straight line that is fitted to measured shifts. In our tests that line put InSb itself at +0.47 mm/s, and not at zero. How well it ranks similar crystals hasn't been tested.", "Spin–orbit coupling is left out, which can move the gradients at and beside Sb. In our tests it moved some heavy elements' by next to nothing, and Bi's in Bi₂Se₃ by over half.", "The gradients are those of the magnetic state, whose order, uneven filling of the orbitals or slight distortion can give a site a gradient or an asymmetry that the structure's symmetry forbids.", "The remaining notes are on the crystal's structure and ground state.", "r²SCAN can give a metal moments that are too large, or that the real one lacks, and can choose the wrong order.", "r²SCAN's large moments on Mn made several metals' volumes over 5% too large in our tests."], "structure": {"cell": {"a": 11.672}, "sites": [["Mn", "4a", 0, 0, 0], ["Mn", "4b", 0.5, 0.5, 0.5], ["Mn", "24d", 0, 0.25, 0.25], ["Co", "32f", 0.1222, 0.1222, 0.1222], ["Sb", "8c", 0.25, 0.25, 0.25], ["Sb", "24e", 0.258, 0, 0]], "relaxed_in": "r²SCAN", "starting_structure": "a calculated one from the Open Quantum Materials Database"}, "values": {"sites": {"Sb1": {"isomer_shift_mm_per_s": 2.17, "quadrupole_coupling_mm_per_s": 0, "contact_hyperfine_field_T": null}, "Sb2": {"isomer_shift_mm_per_s": 1.72, "quadrupole_coupling_mm_per_s": 3.52, "Vzz_1e21_V_per_m2": -8.02, "asymmetry": 0, "Vzz_axis": "along ⟨100⟩ (towards a neighbouring Mn)", "contact_hyperfine_field_T": null}}, "mean_isomer_shift_mm_per_s": 1.83}, "ground_state": {"method": "r²SCAN", "program": "dft", "energy_above_hull_meV_per_atom": 0, "magnetic_order": "ferrimagnetic"}, "notes_on_the_results": {"notes": ["At Sb1 the calculation gives a contact hyperfine field of +47.9 T, counted as positive along the crystal's net spin moment.", "At Sb2 the calculation gives a contact hyperfine field of +34.7 T, counted as positive along the crystal's net spin moment.", "By Löwdin's projections, Sb1's valence shell holds 1.65 s and 3.85 p electrons; Sb2's valence shell holds 1.67 s and 3.86 p electrons, of which the p orbital along the axis of Vzz holds 1.34 electrons, and the two across it 1.26 each on average. These counts move charge from anions to cations, so they compare only between sites with like neighbours, and to about 0.03 electron. So small an imbalance says little about the gradient. In a few test crystals an s electron was worth about −19 mm/s of shift, and a p electron +1."]}, "run_times": {"this_property": ["r²SCAN single point with electric field gradients, 2 runs (24 atoms, spin-polarised): 48 s (6×6×6 k-mesh) and 97 s (8×8×8 k-mesh) on 16 vCPUs (AMD EPYC).", "r²SCAN single point (24 atoms, 6×6×6 k-mesh, spin-polarised): 33 s on 16 vCPUs (AMD EPYC).", "Together these used 47 vCPU-minutes."]}}